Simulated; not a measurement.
{"formula": "CdZn4Se5", "space_group": "I-4m2", "property": "point defect", "of": {"defect": "Li on Cd's site"}, "method": {"name": "HSE06 supercell at one k-point, with the atoms held where r²SCAN left them after a search in PBEsol, and corrected for its size", "program": "VASP 6.6.1, with our DFT code for the band gap and the permittivities, and pydefect 0.10.1 for the correction", "known_error": "Only two deep acceptors' levels were checked, which were 0.06 and 0.13 eV deeper than measured; it binds localised holes less deeply than our study in r²SCAN, by up to 2 eV in the widest gaps."}, "notes": ["Charges from +1 to −1 were calculated, in a supercell of 90 atoms whose images lie 12.2 Å apart. There, at one mean-value k-point, away from Γ, VASP relaxed nine defect structures with PBEsol, and then, with r²SCAN, the best at each charge that the defect held. A relaxation stops, often at its first step in the second functional, once it is predicted to gain under 4 meV more in the first or 8 meV in the second, and that gain is counted. One that runs out of steps may have up to 50 meV left. The size correction (after Kumagai and Oba) uses a static permittivity of 9.6 to 9.8 by axis.", "Only the nearest neighbours are listed, so longer bonds may be left out.", "A shallow level's depth isn't the hybrid's own, since the model takes its mass and permittivity from the study in r²SCAN.", "The remaining notes are on the crystal's structure and ground state.", "The gap in r²SCAN is typically 20 to 30% too narrow, by our tests."], "caution": "The crystal's structure or ground state is in some doubt; see the notes after the results.", "structure": {"cell": {"a": 4.057, "c": 28.986}, "sites": [["Cd", "2a", 0, 0, 0], ["Zn", "4e", 0, 0, 0.2019], ["Zn", "4e", 0, 0, 0.3944], ["Se", "2c", 0, 0.5, 0.25], ["Se", "4f", 0, 0.5, 0.0578], ["Se", "4f", 0, 0.5, 0.6537]], "relaxed_in": "r²SCAN", "starting_structure": "a calculated one from the Materials Project"}, "values": {"host_band_gap_eV": 2.11, "stable_charges": [0, -1], "further_charges_may_be_stable": true, "transition_levels": [{"charges": "0/-1", "above_valence_band_eV": 0.08, "below_conduction_band_eV": 2.03, "kind": "shallow acceptor"}]}, "ground_state": {"method": "r²SCAN", "program": "our DFT code", "energy_above_hull_meV_per_atom": 9, "magnetic_order": "none"}, "notes_on_the_results": {"notes": ["VASP then ran HSE06 on three of the defect's structures and on the perfect cell, with the atoms held. Those are the states that were stable in r²SCAN or might become so, and the hybrid hasn't tested any other charge. The valence-band top is the perfect cell's highest level, moved by r²SCAN's step from its k-point to the true top, and the gap of 2.1 eV is HSE06's by our DFT code.", "As the Fermi level rises through the gap, the defect's charge goes from 0 to −1. (0/−1) is shallow: no deeper state of its hole was found, and a hydrogen-like model with a calculated band mass of 0.55 free-electron masses binds it by roughly 0.079 eV. No positive state was found to be stable in the gap (but no starting structure put a second hole into the first one's distortion).", "Counting from the valence-band top, the study from r²SCAN's energies, in the same gap, has (0/−1) at 0.16 eV. That study's energy at a charge of 0 isn't plain r²SCAN's, whose self-interaction tends to spread a carrier. The trapped hole's energy is taken from its orbital, as calculated in the same structure without that carrier.", "At a charge of −1, it has 4 Se at 2.51 Å, where Cd had 4 Se at 2.63 Å.", "The remaining notes are on the crystal's structure and ground state.", "Learned potentials relaxed some other structures of this formula and put them higher, and DFT didn't calculate them, so one may still be lower."]}, "run_times": {"this_property": ["Our DFT code, r²SCAN single point (10 atoms, 49 k-points): 10 s on 4 vCPUs (AMD EPYC).", "Our DFT code, HSE06 single point with band energies (10 atoms, 49 k-points, bands at 1 k-point): 58 s on 16 vCPUs (AMD EPYC).", "Our DFT code, r²SCAN single point with band energies (10 atoms, 81 k-points, bands at 4 k-points): 14 s on 4 vCPUs (AMD EPYC).", "Our DFT code, r²SCAN DFPT Γ-point phonons, permittivity and Born charges with their ground state (10 atoms, 81 k-points, 200-point k-mesh for the density and further k-points of its own for the field's response): 99 s on 16 vCPUs (AMD EPYC).", "pydefect, finite-size charge corrections, 16 runs: 2 to 4 s each on 4 vCPUs, summing to 40 s.", "Its runs, timed or not, include those on the perfect crystal, and the semilocal search for the defect's structures."]}}